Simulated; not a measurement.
{"formula": "Mn3Ni", "space_group": "P6_3/mmc", "property": "optical response and colour of a metal", "method": {"name": "r²SCAN", "program": "dft", "known_error": "In our tests on 21 metals, its reflectance near 633 nm missed the measured one by 4 percentage points in the median, but by 19 to 28 in copper, TiN and AuAl₂, and in an earlier test by 38 in VN."}, "notes": ["The spectrum is that of independent particles, without local fields or spin–orbit coupling. The free electrons' damping isn't calculated, but taken as 0.1 eV. The transitions between bands are smeared by 0.1 eV, and their lifetimes, which would smooth peaks and dips, are left out.", "A reflectance is a flat surface's at normal incidence, and the colour is that of its mirror reflection in daylight. They and ε are means over polarisations. The film is free-standing and has that mean ε, and the sunlight is AM1.5G. The sphere is far smaller than the wavelength, and a value for a range is a mean over photon energy.", "These are the figures of the magnetic order that is given, and can change much with that order. The plasma energy and colour can be far off if the moments are false. Its magnetic order, with its orbitals, has less symmetry than the structure, and so adds to any difference between polarisations. Domains, or warmth, would average that part out.", "The lowest plasmon is taken as the first energy at which ε₁ rises through zero with an ε₂ under 2, or under 5 if that zero is sharp. The strongest peak of energy loss can lie far higher. Over 8 eV ε₁ often grazes zero, so the plasmon can be many eV wide, and another zero could have counted. Its energy hasn't been tested against measurement.", "The remaining notes are on the crystal's structure and ground state.", "r²SCAN can give a metal moments that are too large, or that the real one lacks, and can choose the wrong order.", "r²SCAN's large moments on Mn made several metals' volumes over 5% too large in our tests."], "caution": "The crystal's structure or ground state is in some doubt; see the notes after the results.", "structure": {"cell": {"a": 5.273, "c": 4.309}, "sites": [["Mn", "6h", 0.8291, 0.6582, 0.25], ["Ni", "2c", "1/3", "2/3", 0.25]], "relaxed_in": "r²SCAN", "starting_structure": "a calculated one from the Open Quantum Materials Database"}, "values": {"unscreened_plasma_energy_of_free_electrons_eV": 3.47, "polarisation_of_plasmon_and_onset": "along c", "lowest_plasmon_eV": 13.21, "interband_onset_eV": null, "reflectance_percent": {"450 nm": 57, "550 nm": 54, "633 nm": 56, "650 nm": 56}, "permittivity_at_633_nm": {"ε1": 3.6, "ε2": 26}, "interband_ε2": {"0.5 eV": 34, "0.75 eV": 32, "1 eV": 30, "1.25 eV": 30, "1.5 eV": 29, "2 eV": 25, "3 eV": 18, "5 eV": 7.7}, "colour_CIELAB": {"L*": 79, "a*": 1, "b*": -2, "C*": 2}, "sunlight_absorbed_by_an_opaque_piece_percent": 43, "daylight_through_a_10_nm_film_percent": 18, "width_of_hyperbolic_range_eV": null, "absorption_of_a_small_sphere_in_water_um2_per_um3": {"400 to 700 nm": 11, "700 to 1350 nm": 4.2}, "mean_interband_ε2_from_800_to_2500_nm": 31}, "ground_state": {"method": "r²SCAN", "program": "dft", "energy_above_hull_meV_per_atom": 22, "magnetic_order": "ferrimagnetic"}, "notes_on_the_results": {"notes": ["The free electrons' plasma energy is 3.47 eV (3.0 across c and 4.3 along c). The plasmon is given for light polarised along c, where the crystal conducts best. That polarisation's ε₁ first rises through zero at 0.92 eV, but with an ε₂ of 27 that is too damped to count as a plasmon. The lowest zero that is sharp, or has little loss, is the plasmon at 13.21 eV.", "For light polarised along c, the ε₂ of the transitions between bands is already over 1 at 0.3 eV, the lowest energy that is looked at, so no onset is given. A clear window, in which it stays under 1 just above the plasmon, is looked for only where the plasmon lies under 5 eV.", "The absorption of a small sphere of it in water has no strong, clear peak between 0.5 and 5 eV, but rises to 70 μm² per μm³ by 5 eV. The sphere's plasmon needs ε₁ near −3.5 and a small ε₂.", "From 0.45 eV to 0.92 eV, ε₁ is negative for one polarisation and positive for another, and that is the widest of several such stretches. But to count as hyperbolic it has to be larger in size than ε₂ in both, and no such range is 0.05 eV wide. Within that stretch it comes nearest at 0.66 eV, where ε is 10 + 40i across c and −8.3 + 30i along c.", "The order of its spins splits polarisations that the structure makes alike, so its contrast between polarisations and any hyperbolic range may owe something to that order, and aren't given as values.", "The remaining notes are on the crystal's structure and ground state.", "Another structure of this formula, one built by analogy with a form of Mn₃Fe, in space group P4/mmm, lies 15 meV per atom below the crystal.", "A non-collinear magnetic order, of which none was calculated, is likely to be lower.", "In its magnetic order, a distortion strains the crystal by up to 0.7% and shifts atoms by up to 0.07 Å, which is averaged out in the structure that is given."]}, "run_times": {"this_property": ["r²SCAN single point with independent-particle optics (8 atoms, 864 k-points, 74 empty bands, spin-polarised): 21 min on 16 vCPUs (AMD EPYC)."]}}